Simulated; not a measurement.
{"formula": "BaSn(AsO4)2", "space_group": "C2/m", "property": "elastic stiffness", "method": {"name": "r²SCAN, from the stresses under strains of about 1% with the atoms relaxed, at 0 K", "program": "dft", "known_error": "In our tests of r²SCAN on semiconductors and insulators without moments, the bulk modulus was typically 6% from the measured one (167 crystals), and the shear modulus 4%, mostly too high (57)."}, "notes": ["The constants are the independent ones, in Voigt's notation, with x along a and y in the plane of a and b.", "The first three moduli are a polycrystal's, as Hill's means of Reuss's and Voigt's bounds, and they give the sound speeds and the Debye temperature. The hydrostatic bulk modulus is a single crystal's, in the limit of zero pressure. The minimum conductivity is Cahill's estimate of what vibrations alone would carry in the same solid fully disordered, at high temperature, and isn't the crystal's.", "An elastically stable crystal can still have unstable vibrations.", "The values leave out spin–orbit coupling.", "The remaining notes are on the crystal's structure and ground state.", "The gap in r²SCAN is typically 20 to 30% too narrow, by our tests."], "caution": "Some of these results are doubtful; see the notes after them.", "structure": {"cell": {"a": 8.316, "b": 5.51, "c": 7.994, "beta": 94.67}, "sites": [["Ba", "2a", 0, 0, 0], ["Sn", "2c", 0, 0, 0.5], ["As", "4i", 0.3735, 0, 0.7067], ["O", "4i", 0.2425, 0, 0.5352], ["O", "4i", 0.3092, 0, 0.8977], ["O", "8j", 0.0078, 0.249, 0.3077]], "relaxed_in": "r²SCAN", "starting_structure": "a calculated one, made by putting other elements into a structure from the Materials Project or the Crystallography Open Database and relaxing it with the learned potential PET-OMat"}, "values": {"bulk_modulus_GPa": 58.4, "shear_modulus_GPa": 35.9, "young_modulus_GPa": 89.3, "poisson_ratio": 0.25, "elastically_stable": true, "elastic_constants_GPa": {"C11": 77.9, "C12": 41.5, "C13": 24.7, "C22": 184, "C23": 52.8, "C33": 110, "C44": 38.9, "C55": 35.1, "C66": 33.3, "C15": -15.7, "C25": -14.8, "C35": -17.0, "C46": -11.9}, "density_g_per_cm3": 4.86, "hydrostatic_bulk_modulus_GPa": 49.1, "bulk_modulus_bounds_GPa": [49.1, 67.7], "shear_modulus_bounds_GPa": [33.4, 38.3], "universal_anisotropy_index": 1.1, "bulk_over_shear_modulus": 1.63, "young_moduli_along_x_y_z_GPa": [63.3, 146, 88.9], "linear_compressibilities_along_x_y_z_per_TPa": [11.6, 1.49, 7.21], "longitudinal_sound_speed_km_per_s": 4.68, "transverse_sound_speed_km_per_s": 2.72, "mean_sound_speed_km_per_s": 3.01, "debye_temperature_K": 362, "minimum_lattice_thermal_conductivity_W_per_m_K": 0.92}, "ground_state": {"method": "r²SCAN", "program": "dft", "energy_above_hull_meV_per_atom": 0, "magnetic_order": "none"}, "notes_on_the_results": {"notes": ["The crystal is so anisotropic that its polycrystal's bulk modulus, and what follows from that, is only a rough guide."]}, "run_times": {"this_property": ["r²SCAN relaxation in a fixed cell for the elastic constants, 9 runs (12 atoms, 108 k-points): from 7 s (1 step) to 19 s (6 steps) on 16 vCPUs (AMD EPYC), summing to 2.0 min."]}}